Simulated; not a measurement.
{"reaction": "[Ru(H₂O)₆]³⁺ + CHN₄⁻ ⇌ [Ru(CH₂N₄)(OH)(H₂O)₄]²⁺ + H₂O", "what": "Binding of CHN₄⁻, to give Ru(III) with 1 × tetrazolate, at a net charge of +2", "ligand": {"name": "tetrazolate", "as_a_neutral_molecule": "CH₂N₄", "SMILES_without_its_movable_protons,_and_with_its_donors_numbered": "c1[n-:1][n:2][n:3][n:4]1"}, "about": "An equilibrium in water at 25 °C and infinite dilution, of the sort that decides what wet etches, cleans and polishes dissolve and keep in solution. A complex here has one central atom, and is given in its lowest form found, with whatever number of bound waters that has. Ions and ligands are crossed to fill series, so many of these species would really precipitate, polymerise or react further, or form too slowly to be seen, and none of that is considered.", "series": ["Binding of CHN₄⁻, to give M(III) with 1 × tetrazolate, at a net charge of +2", "Binding of L, with a charge of −1, to give Ru(III) with 1 × L, at a net charge of +2", "Binding of CHN₄⁻, to give Ru(III) with n × tetrazolate, at a net charge of +3 − n"], "method": {"solvent": "There are two models of the water, both inside a continuum. The fuller one gives each solute 12 explicit outer waters, beyond any that are bound to its centre. The other has no outer waters. The continuum has no hydrogen bonds, and hydrates small or highly charged ions too weakly, so without outer waters a reaction that neutralises charge is often too favourable by many powers of ten.", "structures": "The learned potential OrbMol-v2, with a cheap continuum and corrections from DFT, searched the number of bound waters, the donors, the protons' places, the shape and the conformation. The lowest forms were then relaxed in B3LYP-D4 by PySCF, in C-PCM water with SMD's radii, with def2-SVP on H to F, def2-TZVP on heavier atoms (less the main groups' f functions), and diffuse functions on N, chalcogens and halogens. They were ranked by their free energy in ωB97M-V, the main method, less 8 kJ/mol for each bound water, which is our estimate of its gain from outer waters. The lowest was given outer waters, as were any close second and any likely form with one or two more bound waters, which may last only among outer ones. The lowest of those was then taken, by that method and the potential's vibrations, or by DFT's own where those were in doubt. It's used in every method. The model with no outer waters uses the form from which that cluster was begun, which needn't be its own lowest. Except under its clusters, a species is described below as it is with no outer waters.", "outer_waters": "The learned potential searched about 250 arrangements of the outer waters on that form, and B3LYP-D4 relaxed the whole of the likeliest cluster in which the solute keeps its protons and ligands. Its vibrations are from one-sided differences of DFT's forces, less the potential's estimate of their anharmonic error. A solute X has the chemical potential of X(H₂O)₁₂, less that of (H₂O)₁₂ at a twelfth of the liquid's concentration. One minimum so stands for the liquid's many arrangements. Bound waters may come off as it relaxes, which leaves more than 12 outer ones, and those further ones are subtracted at water's own chemical potential. The solute's conformation isn't searched again among the waters, so it may keep an inner hydrogen bond that they would really open. A free ligand, or an ion with only water's ligands, usually has the mean of two or three independent searches. Any CCSD(T) value with outer waters is ωB97M-V's, plus what CCSD(T) changes in the reaction without them, in which each proton is for this counted as H₃O⁺ less H₂O. There is none if a species has another form among the waters.", "free_energies": "All methods share the terms for nuclear motion: a rigid rotor with B3LYP-D4's unscaled harmonic vibrations, from differences of its forces, with Grimme's free-rotor entropy for modes under about 100 cm⁻¹. Small imaginary wavenumbers, which waters' nearly free turns often give, count as real. The terms include the spin's multiplicity and the symmetry number, which for a complex and its clusters is that of its donors on the nearest ideal polyhedron, halved if it's chiral and its ligand isn't. A linear complex has the whole molecule's, if that is larger. Other forms, conformers and orbital degeneracy aren't counted. Solutes are at 1 mol/L, and water is the pure liquid.", "energies": "Final energies are single points by PySCF, in the def2-TZVPD basis with density fitting, in SMD's continuum of water at 25 °C, with SMD18's radii for Br and I and at least 2 Å for each metal. Elements past Kr have def2's scalar-relativistic core potentials, and there is no other relativity, no spin–orbit coupling and no counterpoise correction. The second continuum is C-PCM, with 1.2 times the van der Waals radii (1.32 Å for H, and at least 2.4 Å for metals) and no surface tensions. The values in a vacuum are on the same structures. There most ions with two or more negative charges don't bind their last electrons, which only the basis holds in. ωB97M-V was repeated in def2-QZVPPD, as a check of the basis. Psi4 repeated ωB97M-V as a second code, with PCMSolver's IEF-PCM on the same spheres, in the median of five tilings. It began from PySCF's orbitals in a small basis, and took from PySCF SMD's surface tensions and any core potentials' integrals. Open shells are unrestricted. Several fillings of the centre's open shell were tried where its levels lie close.", "water": "With outer waters, a water molecule's chemical potential is the step from (H₂O)₁₂ to (H₂O)₁₃, by the means of about 16 searches of each. Without them, it's that of one molecule in the continuum, at 55.34 mol/L.", "properties": "Charges, spins and Wiberg's bond orders are of ωB97M-V's orbitals in SMD, in intrinsic atomic orbitals that are built on the free atoms' Hartree–Fock orbitals. The frontier levels are that calculation's too, where the lowest empty one is often a diffuse state, and the dipole is about the centre of mass.", "tests": "Of 464 species that were searched again with twice the starts, 13 came out over 14 kJ/mol lower with outer waters, which is 2.5 powers of ten in a constant, and 13 as much higher. The largest fall was 25 kJ/mol. Of 925 searches of outer waters on ions that had several, 1 ended over 25 kJ/mol above their middle one, or the lower of two. Such a stray is left out, but wouldn't be noticed in a complex with a ligand, which nearly always has only one. In 189 reactions with no outer waters, ωB97M-V/def2-QZVPPD was 2.9 kJ/mol from the main method on average (4.2% of their free energies' mean size). In 189 reactions with no outer waters, ωB97M-V by Psi4 was 0.9 kJ/mol from the main method on average (1.3% of their free energies' mean size).", "runs": "The runs below include those on rival forms, whose warnings needn't apply to the forms that are used."}, "doubts": ["Some of these results are doubtful; see the notes after them."], "results": [{"model": "with 12 outer waters", "equation": "[Ru(H₂O)₆]³⁺ + CHN₄⁻ ⇌ [Ru(CH₂N₄)(OH)(H₂O)₄]²⁺ + H₂O", "known_error": "Against 553 binding constants that were measured, or follow from measured constants, ωB97M-V's values with 12 outer waters were 2.5 powers of ten off on average (50% of their mean size), with a mean error of +1.8. The other methods' average misses were: PBE0-D3(BJ) 3.3, r²SCAN-D4 2.9, CCSD(T) 2.5 (on 131). Between like-charged cases that differ only in the ion or the ligand, the 2741 changes were off by 67% of their measured mean size, and 92% of the 1754 of a power of ten or more had the right sign. Within one oxidation state, the 2708 changes were off by 67% of their measured mean size, and 92% of the 1736 of a power of ten or more had the right sign. The check of ωB97M-V, whose marks were 2 powers of ten, 50% and 85%, was missed. For the 270 with a ligand that we class, like this one, as binding by one donor, the mean error was +0.3, with a standard deviation of 1.9. For the 51 with this case's charges, the mean error was +0.3, with a standard deviation of 2.1. Too few have this ion or this ligand to give an error for those.", "scatter": "Independent searches of one solute's outer waters scatter by about 6 kJ/mol, which here is a standard deviation of about 1.3 in the value.", "log₁₀ K of binding": {"ωB97M-V": 10.2, "PBE0-D3(BJ)": 11.7, "r²SCAN-D4": 14.1}, "agreement": "The 3 methods agree in sign, and span 3.9, or 38% of ωB97M-V's value. They share the structures and the model of the water, whose errors aren't in that spread."}, {"model": "with no outer waters", "equation": "[Ru(H₂O)₆]³⁺ + CHN₄⁻ ⇌ [Ru(CH₂N₄)(OH)(H₂O)₄]²⁺ + H₂O", "known_error": "Against 553 binding constants that were measured, or follow from measured constants, ωB97M-V's values with no outer waters were 9.3 powers of ten off on average (185% of their mean size), with a mean error of +9.3. The other methods' average misses were: PBE0-D3(BJ) 10.0, r²SCAN-D4 10.1, LC-ωPBE-D3(BJ) 10.4, CCSD(T) 9.1 (on 188). Between like-charged cases that differ only in the ion or the ligand, the 2741 changes were off by 121% of their measured mean size, and 93% of the 1754 of a power of ten or more had the right sign. Within one oxidation state, the 2708 changes were off by 120% of their measured mean size, and 93% of the 1736 of a power of ten or more had the right sign. The check of ωB97M-V, whose marks were 2 powers of ten, 50% and 85%, was missed. For the 270 with a ligand that we class, like this one, as binding by one donor, the mean error was +6.9, with a standard deviation of 5.1. For the 51 with this case's charges, the mean error was +10.5, with a standard deviation of 5.4. Too few have this ion or this ligand to give an error for those.", "log₁₀ K of binding": {"ωB97M-V": 18.9, "PBE0-D3(BJ)": 21.9, "r²SCAN-D4": 23.8, "LC-ωPBE-D3(BJ)": 20.7}, "agreement": "The 4 methods agree in sign, and span 4.9, or 26% of ωB97M-V's value. They share the structures and the model of the water, whose errors aren't in that spread.", "in_another_continuum": {"ωB97M-V in C-PCM": 29.3}, "repeats": {"ωB97M-V": 18.91, "ωB97M-V/def2-QZVPPD": 18.02, "ωB97M-V by Psi4": 18.75}}], "free_energy's_parts_kJ_per_mol": {"ωB97M-V energy in a vacuum": -1478.6, "ωB97M-V SMD solvation": 1363.8, "B3LYP-D4 nuclear motion, with spin and symmetry": 6.8, "total with no outer waters": -107.9, "ωB97M-V change to the model with outer waters": 49.6, "total with 12 outer waters": -58.4}, "species": [{"species": "[Ru(H₂O)₆]³⁺", "spin": "doublet", "spins_tried": ["doublet"], "ωB97M-V_⟨S²⟩": 0.752, "coordination_number": 6, "shape": "octahedral", "bonds_to_the_centre": [{"donor": "H₂O", "B3LYP-D4_lengths_Å": [2.025, 2.026, 2.033, 2.034, 2.084, 2.084], "ωB97M-V_bond_orders": [0.41, 0.41, 0.41, 0.41, 0.35, 0.35]}], "ωB97M-V_charges_e": {"Ru": 1.47, "H₂O, on average": 0.26}, "ωB97M-V_spin_on_the_centre": 0.92, "most_positive_proton": {"on": "O", "ωB97M-V_charge_e": 0.459, "B3LYP-D4_bond_length_Å": 0.975}, "ωB97M-V_levels_eV": {"highest filled": -10.667, "lowest empty": -1.834}, "ωB97M-V_dipole_D": 0.03, "ωB97M-V_SMD_solvation_energy_kJ_per_mol": -1990.6, "B3LYP-D4_zero_point_energy_kJ_per_mol": 409.2, "symmetry_number": 24, "searched": {"relaxations by the learned potential": 396, "constitutions ranked by DFT": 6, "forms that DFT began to relax": 10}, "its_clusters_with_outer_waters": [{"hydrogen_bonds_given_to_the_outer_waters": 12, "hydrogen_bonds_taken_from_them": 2, "ωB97M-V_charge_on_them_e": 0.99, "B3LYP-D4_bonds_to_the_centre_Å": {"H₂O": [2.018, 2.02, 2.039, 2.05, 2.105, 2.11]}, "ωB97M-V_chemical_potential_less_that_with_no_outer_waters_kJ_per_mol": -108.7}, {"hydrogen_bonds_given_to_the_outer_waters": 12, "hydrogen_bonds_taken_from_them": 2, "ωB97M-V_charge_on_them_e": 0.98, "B3LYP-D4_bonds_to_the_centre_Å": {"H₂O": [2.026, 2.027, 2.041, 2.057, 2.096, 2.103]}, "ωB97M-V_chemical_potential_less_that_with_no_outer_waters_kJ_per_mol": -104.3}, {"hydrogen_bonds_given_to_the_outer_waters": 12, "hydrogen_bonds_taken_from_them": 2, "ωB97M-V_charge_on_them_e": 1.02, "B3LYP-D4_bonds_to_the_centre_Å": {"H₂O": [2.021, 2.027, 2.031, 2.058, 2.094, 2.121]}, "ωB97M-V_chemical_potential_less_that_with_no_outer_waters_kJ_per_mol": -104.6}]}, {"species": "CHN₄⁻", "spin": "singlet", "ωB97M-V_most_negative_donor's_charge_e": -0.4, "ωB97M-V_levels_eV": {"highest filled": -9.619, "lowest empty": 1.725}, "ωB97M-V_dipole_D": 3.41, "ωB97M-V_SMD_solvation_energy_kJ_per_mol": -262.4, "B3LYP-D4_zero_point_energy_kJ_per_mol": 88.4, "symmetry_number": 2, "searched": {"relaxations by the learned potential": 176, "constitutions ranked by DFT": 1, "forms that DFT began to relax": 1}, "its_clusters_with_outer_waters": [{"hydrogen_bonds_given_to_the_outer_waters": 0, "hydrogen_bonds_taken_from_them": 5, "ωB97M-V_charge_on_them_e": -0.38, "ωB97M-V_chemical_potential_less_that_with_no_outer_waters_kJ_per_mol": 1.8}, {"hydrogen_bonds_given_to_the_outer_waters": 0, "hydrogen_bonds_taken_from_them": 4, "ωB97M-V_charge_on_them_e": -0.37, "ωB97M-V_chemical_potential_less_that_with_no_outer_waters_kJ_per_mol": 0.1}, {"hydrogen_bonds_given_to_the_outer_waters": 0, "hydrogen_bonds_taken_from_them": 5, "ωB97M-V_charge_on_them_e": -0.38, "ωB97M-V_chemical_potential_less_that_with_no_outer_waters_kJ_per_mol": 2.8}]}, {"species": "[Ru(CH₂N₄)(OH)(H₂O)₄]²⁺", "spin": "doublet", "spins_tried": ["doublet"], "ωB97M-V_⟨S²⟩": 0.753, "coordination_number": 6, "shape": "octahedral", "opposite_each_other": ["H₂O and H₂O", "H₂O and OH", "H₂O and ring N (like atom 2) of CH₂N₄"], "bonds_to_the_centre": [{"donor": "ring N (like atom 2) of CH₂N₄", "B3LYP-D4_lengths_Å": [2.015], "ωB97M-V_bond_orders": [0.46]}, {"donor": "OH", "B3LYP-D4_lengths_Å": [1.909], "ωB97M-V_bond_orders": [0.81]}, {"donor": "H₂O", "B3LYP-D4_lengths_Å": [2.061, 2.068, 2.128, 2.13], "ωB97M-V_bond_orders": [0.37, 0.36, 0.27, 0.28]}], "ωB97M-V_charges_e": {"Ru": 1.31, "CH₂N₄": 0.3, "H₂O, on average": 0.2, "OH": -0.43}, "ωB97M-V_spin_on_the_centre": 0.84, "the_ligands'_movable_protons_are_on": {"ring N (like atom 1)": 1}, "most_positive_proton": {"on": "O", "ωB97M-V_charge_e": 0.451, "B3LYP-D4_bond_length_Å": 0.974}, "ωB97M-V_levels_eV": {"highest filled": -9.719, "lowest empty": -0.939}, "ωB97M-V_dipole_D": 4.71, "ωB97M-V_SMD_solvation_energy_kJ_per_mol": -858.4, "B3LYP-D4_zero_point_energy_kJ_per_mol": 436.6, "symmetry_number": 1, "searched": {"relaxations by the learned potential": 880, "constitutions ranked by DFT": 66, "forms that DFT began to relax": 25}, "other_forms": [{"form": "[Ru(CH₂N₄)(OH)(H₂O)₄]²⁺", "spin": "doublet", "shape": "octahedral", "donors": {"ring N (like atom 1) of CH₂N₄": 1, "H₂O": 4, "OH": 1}, "the_ligands'_movable_protons_are_on": {"ring N (like atom 1)": 1}, "free_energy_above_it_with_no_outer_waters_kJ_per_mol": {"ωB97M-V": -1.4, "PBE0-D3(BJ)": 1.1, "r²SCAN-D4": 4.4, "LC-ωPBE-D3(BJ)": -1.0}}], "B3LYP-D4_harmonic_wavenumbers_cm⁻¹": "30 73 88 95 129 143 157 158 174 183 186 202 220 271 277 292 299 350 369 400 426 441 470 547 585 611 632 662 712 730 737 769 780 833 910 983 1025 1033 1129 1163 1206 1306 1367 1475 1533 1568 1596 1602 1603 3296 3546 3611 3706 3719 3727 3740 3754 3780 3790 3802", "B3LYP-D4_atoms_Å": "Ru 0.000 0.000 0.000; C 0.536 3.975 0.606; N 0.384 2.923 -0.174; N 0.247 1.885 0.668; N 0.310 2.239 1.910; N 0.490 3.551 1.880; H 0.674 5.009 0.296; O -2.116 0.220 0.054; O -0.057 0.774 -1.910; O 1.880 -0.323 -0.073; O -0.169 -0.780 1.908; O -0.241 -1.997 -0.702; H 0.570 4.090 2.748; H -2.635 -0.466 -0.399; H -2.490 1.074 -0.220; H 0.457 0.292 -2.582; H 0.224 1.712 -1.936; H 2.411 0.477 0.080; H 0.033 -1.730 1.983; H 0.312 -0.333 2.627; H 0.580 -2.367 -1.073; H -0.912 -2.105 -1.398", "forms_compared_with_outer_waters": {"about": "Each is from its own search, and as DFT left it. Their free energies are by ωB97M-V and the learned potential's vibrations, and are unsure by about 10 kJ/mol. ", "forms": [{"form": "[Ru(CH₂N₄)(OH)(H₂O)₄]²⁺", "spin": "doublet", "shape": "octahedral", "donors": {"ring N (like atom 2) of CH₂N₄": 1, "H₂O": 4, "OH": 1}, "the_ligands'_movable_protons_are_on": {"ring N (like atom 1)": 1}, "free_energy_kJ_per_mol": 0}, {"form": "[Ru(CH₂N₄)(OH)(H₂O)₄]²⁺", "spin": "doublet", "shape": "octahedral", "donors": {"ring N (like atom 1) of CH₂N₄": 1, "H₂O": 4, "OH": 1}, "the_ligands'_movable_protons_are_on": {"ring N (like atom 1)": 1}, "free_energy_kJ_per_mol": 14}]}, "its_clusters_with_outer_waters": [{"hydrogen_bonds_given_to_the_outer_waters": 8, "hydrogen_bonds_taken_from_them": 3, "ωB97M-V_charge_on_them_e": 0.54, "B3LYP-D4_bonds_to_the_centre_Å": {"ring N (like atom 2) of CH₂N₄": [2.027], "OH": [1.96], "H₂O": [2.029, 2.054, 2.108, 2.116]}, "ωB97M-V_chemical_potential_less_that_with_no_outer_waters_kJ_per_mol": -63.8}], "the_first_cluster's_B3LYP-D4_atoms_Å": "Ru 0.000 0.000 0.000; C 0.165 3.494 2.136; N 0.318 2.836 1.000; N -0.018 1.568 1.285; N -0.363 1.427 2.528; N -0.252 2.629 3.071; H 0.342 4.555 2.300; O -1.668 0.766 -1.037; O 1.191 1.022 -1.286; O 1.503 -0.821 0.954; O -1.369 -0.963 1.191; O 0.017 -1.696 -1.264; H -0.482 2.790 4.098; H -1.951 0.131 -1.743; H -1.500 1.621 -1.529; H 1.432 0.588 -2.151; H 2.030 1.437 -0.918; H 1.712 -0.368 1.787; H -1.316 -1.983 1.224; H -1.402 -0.640 2.108; H 0.917 -1.902 -1.640; H -0.610 -1.602 -2.021; O -0.632 0.865 -4.520; H 0.272 0.551 -4.300; H -0.787 1.621 -3.912; O -1.880 -1.000 -3.055; H -2.619 -1.470 -3.469; H -1.504 -0.372 -3.732; O 2.465 -2.294 -2.208; H 2.504 -3.250 -1.980; H 3.074 -1.847 -1.573; O 0.842 4.219 -1.432; H 0.768 3.701 -0.597; H 1.701 3.969 -1.806; O 3.850 -0.840 -0.312; H 3.003 -0.872 0.215; H 4.513 -1.300 0.225; O -1.186 2.862 -2.603; H -0.439 3.417 -2.252; H -1.914 3.475 -2.785; O 1.859 -0.059 -3.640; H 2.104 -0.970 -3.362; H 2.664 0.331 -4.015; O 2.412 -4.858 -1.189; H 1.768 -5.483 -1.560; H 3.238 -5.362 -1.119; O -1.175 -3.528 1.319; H -0.187 -3.651 1.236; H -1.556 -3.945 0.531; O -0.820 3.086 5.657; H -1.723 2.832 5.909; H -0.244 2.607 6.274; O 1.504 -3.553 1.183; H 1.571 -2.575 1.058; H 1.839 -3.962 0.358; O 3.510 1.888 -0.428; H 3.849 0.968 -0.310; H 3.486 2.270 0.463"}], "notes_on_the_results": {"doubts": ["[Ru(H₂O)₆]³⁺: Psi4's energy in water changes by 0.04 eV on another tiling of its cavity."]}, "run_times": ["a search by a learned potential (OrbMol-v2, with a cheap continuum), with single points by B3LYP-D4 in C-PCM water in PySCF, 4 runs (3 to 19 atoms): 18 to 195 s each on 8 vCPUs (AMD EPYC).", "relaxation of the likeliest forms by B3LYP-D4 in C-PCM water, in PySCF, 6 runs (19 to 22 atoms): 628 to 1,445 s each on 8 vCPUs (AMD EPYC, Intel Xeon).", "a search by a learned potential (OrbMol-v2, with a cheap continuum), with single points and forces by B3LYP-D4 in C-PCM water in PySCF (19 atoms): 160 s on 8 vCPUs (Intel Xeon).", "relaxation of the likeliest forms by B3LYP-D4 in C-PCM water, in PySCF, 2 runs (3 to 6 atoms): 17 to 32 s each on 4 vCPUs (AMD EPYC, Intel Xeon).", "vibrations by B3LYP-D4 in C-PCM water, in PySCF, 2 runs (3 to 6 atoms): 5 to 28 s each on 4 vCPUs (AMD EPYC).", "def2-TZVPD single points in PySCF, in four functionals in SMD water, and in ωB97M-V also in C-PCM and a vacuum, 15 runs (3 to 22 atoms): 11 to 1,263 s each on 4 vCPUs (AMD EPYC, Intel Xeon).", "vibrations by B3LYP-D4 in C-PCM water, in PySCF, 3 runs (19 to 22 atoms): 388 to 697 s each on 16 vCPUs (AMD EPYC).", "a search of outer waters by a learned potential (OrbMol-v2, with a cheap continuum), 8 runs (42 to 58 atoms): 485 to 1,267 s each on 32 vCPUs (AMD EPYC, Intel Xeon).", "relaxation with outer waters by B3LYP-D4 in C-PCM water, in PySCF, 6 runs (42 to 55 atoms): 476 to 1,447 s each on 16 vCPUs (AMD EPYC, Intel Xeon).", "vibrations with outer waters by B3LYP-D4 in C-PCM water, in PySCF, 16 runs (42 to 58 atoms): 1,295 to 2,744 s each on 32 vCPUs (AMD EPYC).", "def2-TZVPD single points in PySCF, in three functionals in SMD water, 6 runs (42 to 55 atoms): 478 to 2,246 s each on 16 vCPUs (AMD EPYC, Intel Xeon).", "a search by a learned potential (OrbMol-v2, with a cheap continuum), with single points by B3LYP-D4 in C-PCM water in PySCF, 2 runs (22 to 25 atoms): 289 to 315 s each on 16 vCPUs (Intel Xeon).", "a search by a learned potential (OrbMol-v2, with a cheap continuum), with single points and forces by B3LYP-D4 in C-PCM water in PySCF, 2 runs (22 atoms): 575 to 598 s each on 16 vCPUs (AMD EPYC, Intel Xeon).", "relaxation with outer waters by B3LYP-D4 in C-PCM water, in PySCF, 2 runs (58 atoms): 1,443 to 1,522 s each on 32 vCPUs (AMD EPYC).", "def2-TZVPD single points in PySCF, in three functionals in SMD water, 2 runs (58 atoms): 909 to 1,188 s each on 32 vCPUs (AMD EPYC).", "ωB97M-V/def2-QZVPPD single point in SMD water, in PySCF (19 atoms): 239 s on 8 vCPUs (Intel Xeon).", "ωB97M-V/def2-QZVPPD single point in SMD water, in PySCF, 2 runs (3 to 6 atoms): 8 to 24 s each on 4 vCPUs (AMD EPYC, Intel Xeon).", "ωB97M-V/def2-QZVPPD single point in SMD water, in PySCF (22 atoms): 290 s on 16 vCPUs (AMD EPYC)."]}